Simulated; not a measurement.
{"fragment": "Ru(cymene)(chd)", "formula": "RuC16H22", "covered_by": "O*, 12 in the cell, or 7.5 a nm²", "abbreviations": {"cymene": "p-cymene, C10H14", "chd": "1,3-cyclohexadiene, C6H8"}, "face": "Ru(0001)", "about": "Part of a network of reactions for the thermal atomic layer deposition of Ru on itself. The slab was cut from the crystal at rev-vdW-DF2's lattice (a = 2.711, c = 4.276 Å), and is 6.4 Å thick, with its lowest 50% of atoms held. In rev-vdW-DF2's tests of this slab with Cl, CO and an adatom, a finer k-mesh than the energies' moved an energy of adsorption by up to 0.01 eV (0.5%), a wider cell (where the site was the same) by 0.01 eV (0.6%), and more held layers by 0.07 eV (3.3%), where the percentages are of those energies' mean size.", "method": "Plane-wave PAW DFT in our DFT code. rev-vdW-DF2 made the structures and vibrations, from starts that learned potentials proposed, and r²SCAN+rVV10, optB88-vdW and RPBE are single points on those structures. optB88-vdW is close kin to rev-vdW-DF2, so their agreement shows little. RPBE has no dispersion, so it binds large fragments too weakly, to the slab and to each other. A star marks what is adsorbed. Energies are electronic, with no zero-point energy unless they say so. PET-MAD ran with D3 dispersion. The slab is Ru100, with its lowest 50 atoms held, in a cell of 1.59 nm² by 30 Å, with a dipole correction. Its k-mesh is 2×2 shifted for structures and 3×3 shifted for energies, which are extrapolated from a Gaussian smearing of 0.2 eV. Each energy had a search for lower electronic states. rev-vdW-DF2's also tested for a magnet, and the other methods have spin only where it found one. In a bond or a structure the slab's atoms are marked (s) and the layer's (l), and z is from the slab's highest atom under the layer alone. Atoms count as bonded within 1.22 times the sum of their covalent radii plus 0.1 Å, and hollows of different stacking aren't told apart. Wavenumbers are with the slab held still, so by the reduced mass the stretch of a bond to one of its atoms is too low, by up to about half where that atom is much the lighter. The layer is held still too, so the stretch of a heavy atom's bond to one of its light atoms can be several times too low. The layer's copies are spectators, and whatever the equation names is added to them. Every structure has that same count, which stay whole on the slab but are arranged anew, and its energy is taken against the layer alone, as its own search arranged it, which needn't be the lowest way. What is added can squeeze the spectators into the rest of a small cell, which can cost more than on a wide face at this coverage. Only a metal atom that is added, bare or in a complex, may bond to spectators, and not if one of its ligands is their like. Any other bond to one counts as another species, and so as another step. Whether such a layer would form, or last at a process's temperature, isn't tested here.", "the_layer_alone_in_rev-vdW-DF2": {"copies_by_their_bonds": {"O to 3 Ru": 12}}, "known_errors": ["Against 9 binding energies of H, O and small molecules on Ru, Rh and Ir, derived from measurements, the mean absolute error was 0.33 eV (29% of the mean size) in rev-vdW-DF2, 0.49 (43%) in r²SCAN+rVV10, 0.33 (29%) in optB88-vdW and 0.29 (25%) in RPBE. In rev-vdW-DF2, all of them were too strong. RPBE's error is mostly that of NH₃ and two alkanes, which it binds too weakly or not at all. In rev-vdW-DF2, 7 differences between them of over 0.2 eV (0.61 on average) were 25% off, and 100% had the right sign. So rev-vdW-DF2 missed our pass mark (0.2 eV and 25%, with differences under 50% off and 85% right in sign). Trends between faces are barely tested. No measured case had a halogen, a precursor or a large ligand, or was on Mo or a compound.", "In all 26 whole reactions that were checked against tabulated enthalpies (of metal halides, carbonyls and RuO₄), all four methods put the way from the gaseous precursor to the film too far uphill, by a mean 1.6 to 1.9 eV a molecule (47% to 57% of the mean size). Their spread doesn't show this error, and how it's shared among the steps is unknown.", "That check is of clean faces. Among spectators only two values were checked, water's binding among O on Ru and CO's barrier to burning among O on Rh (with 0.44 of a layer, against the measured 0.5), and the mean absolute error was 0.18 eV (20% of the mean size) in rev-vdW-DF2, 0.33 (37%) in r²SCAN+rVV10, 0.18 (21%) in optB88-vdW and 0.27 (30%) in RPBE. These are too few for a pass.", "A lower arrangement may exist. A fragment that is no step's reactant has seldom had such a start.", "Of 161 random states and tops on covered faces, a search twice as long from another seed found one lower by over 0.1 eV for 29 (18%), by 1.12 eV at most, and only a higher one for 25. It found one for 1 of the 2 that had none.", "In 14 random cases with no spin in the narrower cells, VASP's r²SCAN+rVV10 gave the saddles' heights over their two ends within 0.008 eV of this program's on average (1.0% of their mean size), and 0.04 eV at worst."], "search": "The learned potential PET-MAD relaxed 56 starts, and then 32 changes to the lowest. The starts brought the free molecule down onto the layer or into a hole in it, or took its poses from the clean face, so a lower form may lie behind a barrier. Another learned potential relaxed the lowest again. DFT relaxed 4 of the proposed structures.", "reaction": "Ru(cymene)(chd)(g) → Ru(cymene)(chd)*", "its_energy_eV": {"covered": {"rev-vdW-DF2": -1.25, "r²SCAN+rVV10": -1.52, "optB88-vdW": -1.56, "RPBE": 0.06, "range": "1.62 eV, 148% of their mean size (0.31 eV without RPBE)", "signs": "differ, but only by RPBE's"}, "clean": {"rev-vdW-DF2": -1.84, "r²SCAN+rVV10": -2.34, "optB88-vdW": -1.76, "RPBE": 1.03}}, "rise_from_the_clean_face_eV": {"rev-vdW-DF2": 0.59, "r²SCAN+rVV10": 0.83, "optB88-vdW": 0.2, "RPBE": -0.97, "range": "1.80 eV, 278% of their mean size (0.63 eV without RPBE)", "signs": "differ, but only by RPBE's"}, "in_rev-vdW-DF2": {"bonded": "it lies clear of the slab", "bonded_on_the_clean_face": "C to 1 Ru (×3); H to 1 Ru", "bonds_to_the_slab_Å": "none, and the nearest contact is 2.78 Å", "own_bonds_Å": {"Ru1–C6": 2.25, "C2–C6": 1.5, "Ru1–C7": 2.23, "C6–C7": 1.42, "Ru1–C9": 2.24, "C7–C9": 1.42, "Ru1–C11": 2.26, "C9–C11": 1.43, "C11–C12": 1.51, "C12–C14": 1.53, "C12–C18": 1.54, "Ru1–C22": 2.25, "C11–C22": 1.43, "Ru1–C24": 2.23, "C6–C24": 1.43, "C22–C24": 1.42, "Ru1–C26": 2.15, "Ru1–C28": 2.16, "C26–C28": 1.43, "Ru1–C30": 2.19, "C28–C30": 1.43, "C30–C32": 1.52, "C32–C35": 1.54, "Ru1–C38": 2.2, "C26–C38": 1.42, "C35–C38": 1.51}, "bader_charge_e": 0.57, "bader_charges_e": {"Ru1": 0.66, "C2": 0.04, "C6": -0.06, "C7": -0.07, "C9": -0.07, "C11": -0.06, "C12": 0.08, "C14": 0.02, "C18": 0.01, "C22": -0.09, "C24": -0.09, "C26": -0.1, "C28": -0.1, "C30": -0.11, "C32": 0.06, "C35": 0.05, "C38": -0.1}, "work_function_eV": {"the_layer_alone": 6.06, "with_it": 4.3}, "moment_of_the_cell_μB": 0.61, "wavenumbers_cm-1": "28 34 43 48 52 60 67 85 88 101 107 114 147 181 200 222 233 251 274 302 310 342 346 361 374 395 419 435 442 503 516 541 554 603 620 661 678 781 796 810 823 827 845 862 876 879 900 908 909 919 932 946 969 975 987 996 1000 1017 1041 1056 1075 1099 1107 1129 1130 1141 1159 1192 1203 1222 1241 1260 1278 1300 1307 1315 1345 1361 1367 1369 1371 1390 1415 1419 1431 1434 1437 1439 1447 1450 1452 1454 1462 1471 1514 2889 2902 2915 2929 2938 2943 2953 2973 2994 2999 3001 3010 3020 3028 3028 3037 3057 3078 3080 3084 3104 3106", "to_the_nearest_spectators_Å": ["H10–O(l) 2.31", "H39–O(l) 2.48", "H13–O(l) 2.55"], "structure_Å": "Ru1 0.00 0.00 5.05; C2 -2.55 -1.34 6.88; H3 -3.33 -0.99 6.19; H4 -2.45 -0.61 7.70; H5 -2.88 -2.30 7.31; C6 -1.24 -1.52 6.16; C7 -1.21 -1.85 4.77; H8 -2.14 -1.94 4.21; C9 0.03 -2.02 4.10; H10 0.02 -2.25 3.03; C11 1.27 -1.85 4.77; C12 2.55 -2.05 3.98; H13 2.36 -1.65 2.97; C14 3.77 -1.32 4.56; H15 4.61 -1.41 3.85; H16 4.09 -1.77 5.51; H17 3.56 -0.26 4.72; C18 2.83 -3.56 3.84; H19 3.73 -3.72 3.23; H20 2.99 -4.02 4.83; H21 1.99 -4.08 3.36; C22 1.24 -1.52 6.15; H23 2.17 -1.33 6.69; C24 0.00 -1.35 6.83; H25 0.00 -1.04 7.88; C26 -0.05 1.33 3.37; H27 -0.12 0.90 2.36; C28 -1.22 1.54 4.16; H29 -2.21 1.29 3.76; C30 -0.99 1.90 5.51; H31 -1.85 1.89 6.19; C32 0.11 2.89 5.87; H33 -0.28 3.91 5.74; H34 0.36 2.78 6.93; C35 1.37 2.68 4.99; H36 1.59 3.59 4.40; H37 2.26 2.50 5.62; C38 1.20 1.53 4.02; H39 2.09 1.21 3.48; O(l) -1.25 -1.67 1.18; O(l) 2.84 0.67 1.17; O(l) 4.17 -1.66 1.17"}, "notes": ["Ru(cymene)(chd)* is bound differently on the clean face (C to 1 Ru (×3); H to 1 Ru), so the two faces' values are of unlike states."], "doubts": ["Some of these results are doubtful; see the notes after them."], "notes_on_the_results": {"doubts": ["Ru(cymene)(chd)* has no bond to the surface, but a Bader charge of +0.57 e in rev-vdW-DF2. The energy of such a transfer of charge depends on the cell's area, and these functionals tend to overstate it."]}, "run_times": ["a search for a fragment's layers with the learned potential PET-MAD (137 atoms): 3,325 s on 16 vCPUs (AMD EPYC).", "anneals by molecular dynamics, and relaxations with a learned potential, and not DFT (112 atoms): 113 s on one shared H100.", "relaxations with a learned potential, and not DFT, 2 runs (112 to 151 atoms): 1 to 3 s each on one shared H100.", "rev-vdW-DF2 relaxation of a slab in our DFT code, 8 runs (112 to 151 atoms): 83 to 5,218 s each on 16 vCPUs (AMD EPYC, Intel Xeon).", "rev-vdW-DF2 single point on a slab in our DFT code, with a search for lower electronic states, 3 runs (112 atoms): 63 to 832 s each on 16 vCPUs (AMD EPYC).", "a search for a fragment's poses with the learned potential PET-MAD (139 atoms): 688 s on 16 vCPUs (AMD EPYC).", "a search for a fragment's poses among spectators with the learned potential PET-MAD (151 atoms): 557 s on 16 vCPUs (AMD EPYC).", "r²SCAN+rVV10 single point on a slab in our DFT code, with a search for lower electronic states (112 atoms): 356 s on 16 vCPUs (AMD EPYC).", "optB88-vdW single point on a slab in our DFT code, with a search for lower electronic states (112 atoms): 100 s on 16 vCPUs (AMD EPYC).", "RPBE single point on a slab in our DFT code, with a search for lower electronic states (112 atoms): 85 s on 16 vCPUs (AMD EPYC).", "rev-vdW-DF2 single point on a slab in our DFT code, with a search for lower electronic states (151 atoms): 2,281 s on 32 vCPUs (Intel Xeon).", "rev-vdW-DF2 force constants of an adsorbate by finite differences in our DFT code, 7 runs (151 atoms): 3,163 to 9,257 s each on 16 vCPUs (AMD EPYC, Intel Xeon).", "r²SCAN+rVV10 single point on a slab in our DFT code, with a search for lower electronic states (151 atoms): 1,075 s on 32 vCPUs (AMD EPYC).", "optB88-vdW single point on a slab in our DFT code, with a search for lower electronic states (151 atoms): 548 s on 32 vCPUs (AMD EPYC).", "RPBE single point on a slab in our DFT code, with a search for lower electronic states (151 atoms): 435 s on 32 vCPUs (AMD EPYC)."]}